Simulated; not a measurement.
{"formula": "Ac2InCrS6", "space_group": "P2_1/c", "property": "Bader charges", "method": {"name": "r²SCAN, with Bader's analysis of the density", "program": "our DFT code", "known_error": "In our tests on over 100 crystals, our DFT code's and VASP's mean charges of an element differed by 0.01 e in the median, and by about 0.3 e at most, in perchlorates, where our DFT code's match a calculation with all the electrons."}, "notes": ["A Bader charge is not an oxidation state: in a salt it's usually smaller, and in an alloy it also counts how the atoms share the space.", "Our own script averages the atoms' charges, and gives any maximum of the density on a bond between two like atoms of a non-metal or metalloid to those atoms.", "The values leave out spin–orbit coupling.", "The remaining notes are on the crystal's structure and ground state.", "r²SCAN can choose the wrong magnetic order, or give one to a crystal that really has none."], "caution": "The crystal's structure or ground state is in some doubt; see the notes after the results.", "structure": {"cell": {"a": 6.68, "b": 7.186, "c": 11.714, "beta": 124.63}, "sites": [["In", "2a", 0, 0, 0], ["Cr", "2d", 0.5, 0, 0.5], ["Ac", "4e", 0.279, 0.089, 0.7501], ["S", "4e", 0.1619, 0.0131, 0.2586], ["S", "4e", 0.2447, 0.684, 0.0453], ["S", "4e", 0.3689, 0.2025, 0.0481]], "relaxed_in": "r²SCAN", "starting_structure": "a calculated one from the Alexandria database"}, "values": {"mean_charges_e": {"In": 1.44, "Cr": 1.43, "Ac": 2.12, "S": -1.19}, "mean_basin_volumes_Å3": {"In": 14.7, "Cr": 10.0, "Ac": 23.7, "S": 26.5}}, "ground_state": {"method": "r²SCAN", "program": "our DFT code", "energy_above_hull_meV_per_atom": 14, "magnetic_order": "ferromagnetic"}, "notes_on_the_results": {"notes": ["The remaining notes are on the crystal's structure and ground state.", "Without a U, the gap in r²SCAN of a compound with moments on an open d shell can be several times too narrow."]}, "run_times": {"this_property": ["Our DFT code, r²SCAN single point with Bader charges (20 atoms, 128 k-points, spin-polarised): 1.9 min on 16 vCPUs (Intel Xeon)."]}}